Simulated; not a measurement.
{"formula": "ZrFeCoP2", "space_group": "I-4m2", "property": "magnetic moments under pressure", "method": {"name": "r²SCAN, from cells of slightly less and more volume with the shape and atoms relaxed, at 0 K", "program": "dft", "known_error": "In our tests of r²SCAN on three strongly magnetic metals, the net moment's fall with pressure was within 12% of the measured one in two of them, but three times too small in YFe₂, and in 29 crystals whose d ln m/d ln V was 1 or more, another meta-GGA found no magnetic order in half, and typically differed by a factor of two in the rest."}, "notes": ["The remaining notes are on the crystal's structure and ground state.", "r²SCAN puts the magnetic metals Cr, Fe and Co too low in energy beside many of their compounds, so one that has been made can seem unstable, most of all where that element is among its competing phases.", "r²SCAN can give a metal moments that are too large, or that the real one lacks, and can choose the wrong order."], "structure": {"cell": {"a": 3.751, "c": 9.097}, "sites": [["Zr", "2a", 0, 0, 0], ["Fe", "2c", 0, 0.5, 0.25], ["Co", "2d", 0, 0.5, 0.75], ["P", "4e", 0, 0, 0.374]], "relaxed_in": "r²SCAN", "starting_structure": "a calculated one from the Alexandria database"}, "values": {"log_moment_slope_with_log_volume": 2.53, "hydrostatic_bulk_modulus_GPa": 190}, "ground_state": {"method": "r²SCAN", "program": "dft", "energy_above_hull_meV_per_atom": 63, "magnetic_order": "antiferromagnetic"}, "notes_on_the_results": {"notes": ["With 2% less and more volume (steps of 0.02 in ln V), and the shape and atoms relaxed, in the same magnetic order, the pressure changes by +3.96 and −3.64 GPa, which is a bulk modulus of 190 GPa. Each 1% of volume changes a by 0.37% and c by 0.26%.", "The integral of the spin density's size, which is 0.43 μB per atom, changes by −5.39% when squeezed and by +4.72% when stretched, so d ln m/d ln V is 2.53."]}, "run_times": {"this_property": ["r²SCAN relaxation in a fixed cell, 5 runs (10 atoms, 726 k-points, spin-polarised): from 16 s (1 step) to 65 s (3 steps) on 16 vCPUs, summing to 2.8 min."]}}